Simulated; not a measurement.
{"formula": "CaPd6Zn5", "space_group": "Cmmm", "property": "relaxed structure and formation energy", "method": {"name": "r²SCAN", "program": "dft", "known_error": "On alloys and other crystals with few anions or none in our tests, it missed measured formation enthalpies by 0.05 eV per atom and volumes by 1.5% on average. Its competing phases and elements may have used any of our builds. Put on one zero, their energies agreed within 0.13 meV per atom in nine of ten, but about one magnetic run in fifty ended in another state."}, "notes": ["A learned potential took the relaxation's first steps, and DFT finished it. No distortion of lower symmetry was looked for, except any that an order of spins or orbitals brings, so the crystal may be unstable against one.", "The hull is built from a list of measured and predicted phases of these elements, in the same method. Most of those were relaxed by a learned potential and then loosely by DFT, which in a few left the potential's cell as it was.", "In our tests the cohesive energies of 22 transition metals missed by 0.4 eV per atom on average, and a compound carries its elements' errors in proportion.", "The states at the Fermi level are averaged over about 0.1 eV.", "A label such as Pd1 counts that element's sites, in the structure's order.", "The formation energy is relative to fcc Ca, fcc Pd (ferromagnetic in r²SCAN, unlike the real metal; the moments lower that metal by about 10 meV per Pd atom) and hcp Zn.", "Our list of phases has no other structure of this formula, so none was compared."], "values": {"formation_energy_eV_per_atom": -0.571, "energy_above_hull_meV_per_atom": 60, "cohesive_energy_eV_per_atom": 3.41, "band_gap_eV": 0.0, "states_at_fermi_level_per_eV_per_atom": 0.23, "unenhanced_sommerfeld_coefficient_mJ_per_K2_per_mol_of_atoms": 0.55, "density_g_per_cm3": 9.3, "volume_Å3_per_atom": 14.96, "magnetic_order": "none", "dimensions_of_bonding": 3, "is_polar": false, "nearest_neighbours_Å": {"Pd–Zn": 2.6, "Ca–Pd": 2.81}, "neighbours": {"Ca": "8 Pd (4 at 2.81 and 4 at 2.83 Å) and 4 Zn at 3.02 Å [cuboctahedron]", "Pd1": "6 Zn (4 at 2.60 and 2 at 2.91 Å), 2 Ca at 2.81 Å and 4 Pd at 2.97 Å", "Pd2": "7 Zn at 2.62 to 2.77 Å, 1 Ca at 2.83 Å and 4 Pd (2 at 2.85 and 2 at 2.97 Å)", "Zn1": "8 Pd (4 at 2.60 and 4 at 2.69 Å) and 4 Zn at 2.91 Å [distorted cuboctahedron]", "Zn2": "8 Pd (2 at 2.66, 4 at 2.77 and 2 at 2.91 Å), 2 Zn at 2.77 Å and 2 Ca at 3.02 Å [cuboctahedron]", "Zn3": "8 Pd (2 at 2.60, 2 at 2.62 and 4 at 2.63 Å) and 4 Zn (2 at 2.91 and 2 at 2.96 Å) [distorted cuboctahedron]"}, "lowest_mixture_of_other_formulas": [{"formula": "PdZn", "space_group": "P4/mmm", "share_of_atoms": 0.75, "formation_energy_eV_per_atom": -0.596, "structure_is_from": "the Materials Project"}, {"formula": "Ca2Pd3Zn", "space_group": "R-3m", "share_of_atoms": 0.25, "formation_energy_eV_per_atom": -0.733, "structure_is_from": "Alexandria"}], "energy_above_that_mixture_meV_per_atom": 60}, "structure": {"cell": {"a": 4.126, "b": 12.489, "c": 6.97}, "sites": [["Ca", "2a", 0, 0, 0], ["Pd", "4l", 0, 0.5, 0.2729], ["Pd", "8n", 0, 0.1713, 0.2659], ["Zn", "2d", 0, 0, 0.5], ["Zn", "4i", 0, 0.3238, 0], ["Zn", "4j", 0, 0.3351, 0.5]], "relaxed_in": "r²SCAN", "before_relaxation": {"source": "a calculated one from the Alexandria database", "space_group": "Cmmm", "cell": {"a": 4.21, "b": 12.633, "c": 6.983}, "sites": [["Ca", "2a", 0, 0, 0], ["Pd", "4l", 0, 0.5, 0.271], ["Pd", "8n", 0, 0.1717, 0.2651], ["Zn", "2d", 0, 0, 0.5], ["Zn", "4i", 0, 0.3259, 0], ["Zn", "4j", 0, 0.3358, 0.5]]}}, "notes_on_the_results": {"notes": ["No lower state came from starting with parallel spins."]}, "run_times": {"relaxation_and_ground_state": ["The learned potential PET-MAD, first guess at the structure, which DFT may not use (12 atoms): 12 s on 4 vCPUs (Intel Xeon).", "r²SCAN single point, 5 runs (12 atoms): from 15 s (192 k-points, light settings) to 37 s (480 k-points) on 4 vCPUs (AMD EPYC), summing to 2.0 min.", "r²SCAN relaxation (12 atoms, 216 k-points, 6 steps): 10 s on 16 vCPUs (AMD EPYC).", "r²SCAN single point with band energies (12 atoms, 240 k-points, bands at 204 k-points): 17 s on 16 vCPUs (AMD EPYC).", "Together these used 16 vCPU-minutes."]}}